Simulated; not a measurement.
{"formula": "C11H13F3O7", "space_group": "P2_1", "property": "orbital make-up of the electronic states", "method": {"name": "r²SCAN+rVV10, with Löwdin's projections of the states", "program": "our DFT code", "known_error": "In our tests on 61 crystals, our DFT code and VASP agreed within 0.05 eV on a centre and 1 point on a share nine times in ten, but another choice of orbitals often changes a share by 10 to 60% of itself, and typically moves a centre by 0.1 eV, or by 0.3 for an early metal's d and 0.7 for a metal's p."}, "notes": ["Our DFT code projects the states on free atoms' orbitals, made orthogonal by Löwdin's method, and our own script averages over energy, so counts and shares are approximate.", "A shell's centre is the mean energy of the middle 80% of its filled states, over all its element's atoms, and its marks are the means around their 10% and 90% points. Its count includes its share of the bonds, so a formally empty shell has one too.", "What a shell has below the lowest energy that is counted, as in the 2s bands of N, O and F, is left out, so its count can be short.", "Energies are from the valence-band top, and states are counted down to −12 eV. A shell may have gaps between its marks, so its centre is a mean and needn't be a level. Weight in a distant band can pull a mark far out, and the centre too.", "The shares of the highest filled and the lowest empty state are means over any states that are degenerate with them. Those within 0.3 eV can differ, since a flatter band nearby can outweigh that state.", "The rest of the states lies in shells that aren't named, such as most elements' outer s, or in no orbital, as between the atoms.", "The remaining notes are on the crystal's structure and ground state.", "In a crystal of molecules, the gap in r²SCAN+rVV10 was typically 35 to 45% narrower than by G₀W₀ in our tests."], "values": {"filled_shells": {"C 2p": {"electrons_per_atom": 2.4, "centre_eV": -4.87, "lower_mark_eV": -8.9, "upper_mark_eV": -2.0}, "H 1s": {"electrons_per_atom": 0.7, "centre_eV": -4.31, "lower_mark_eV": -9.0, "upper_mark_eV": -2.1}, "O 2p": {"electrons_per_atom": 4.5, "centre_eV": -3.2, "lower_mark_eV": -7.7, "upper_mark_eV": -0.2}, "F 2p": {"electrons_per_atom": 5.3, "centre_eV": -4.9, "lower_mark_eV": -8.6, "upper_mark_eV": -2.9}}, "shares_within_0.3_eV_of_the_valence_band_top_percent": {"O 2p": 83, "C 2p": 12, "H 1s": 2, "the rest": 3}, "shares_within_0.3_eV_of_the_conduction_band_bottom_percent": {"C 2p": 53, "O 2p": 30, "H 1s": 12, "the rest": 6}, "shares_of_the_highest_filled_state_percent": {"O 2p": 82, "C 2p": 14, "H 1s": 2, "F 2p": 1, "the rest": 2}, "shares_of_the_lowest_empty_state_percent": {"C 2p": 52, "O 2p": 28, "H 1s": 14, "the rest": 6}}, "structure": {"cell": {"a": 5.483, "b": 13.574, "c": 8.95, "beta": 103.07}, "sites": [["C", "2a", -0.0011, 0, 0.4456], ["C", "2a", -0.0105, 0.1728, 0.4332], ["C", "2a", 0.0274, 0.9903, 0.2815], ["C", "2a", 0.0251, 0.1762, 0.2694], ["C", "2a", 0.0935, 0.8285, 0.1954], ["C", "2a", 0.089, 0.339, 0.1856], ["C", "2a", 0.1474, 0.0818, 0.2319], ["C", "2a", 0.2526, 0.0864, 0.8403], ["C", "2a", 0.2926, 0.7542, 0.1933], ["C", "2a", 0.2903, 0.4122, 0.1827], ["C", "2a", 0.323, 0.0791, 0.0103], ["H", "2a", 0.1584, 0.6865, 0.8072], ["H", "2a", 0.2072, 0.1634, 0.8122], ["H", "2a", 0.1566, 0.4771, 0.7928], ["H", "2a", 0.1782, 0.9953, 0.5295], ["H", "2a", 0.2196, 0.6961, 0.1117], ["H", "2a", 0.0887, 0.0417, 0.7929], ["H", "2a", 0.221, 0.4689, 0.0978], ["H", "2a", 0.3475, 0.0831, 0.2855], ["H", "2a", 0.3434, 0.4453, 0.2969], ["H", "2a", 0.3542, 0.7233, 0.3084], ["H", "2a", 0.4544, 0.7893, 0.1641], ["H", "2a", 0.4099, 0.0651, 0.7925], ["H", "2a", 0.4552, 0.3766, 0.1588], ["O", "2a", 0.1333, 0.8506, 0.8624], ["O", "2a", 0.128, 0.5887, 0.5346], ["O", "2a", 0.127, 0.3202, 0.8626], ["O", "2a", 0.1153, 0.0781, 0.0687], ["O", "2a", 0.1927, 0.91, 0.2745], ["O", "2a", 0.1904, 0.2546, 0.2548], ["O", "2a", 0.4665, 0.5779, 0.9112], ["F", "2a", 0.1515, 0.7485, 0.5389], ["F", "2a", 0.1521, 0.427, 0.5229], ["F", "2a", 0.2176, 0.1817, 0.5336]], "relaxed_in": "r²SCAN+rVV10", "starting_structure": "a measured one from the Crystallography Open Database"}, "ground_state": {"method": "r²SCAN+rVV10", "program": "our DFT code", "energy_above_hull_meV_per_atom": 235, "magnetic_order": "none"}, "notes_on_the_results": {"notes": ["The remaining notes are on the crystal's structure and ground state.", "Its volume ends 7% smaller than in the measured structure from which it began. The calculation leaves out thermal and zero-point expansion."]}, "run_times": {"this_property": ["Our DFT code, r²SCAN+rVV10 single point with density of states (68 atoms, 45 k-points, 308-point k-mesh for the density of states): 6.7 min on 16 vCPUs (Intel Xeon)."]}}